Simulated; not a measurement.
{"formula": "HfO2", "space_group": "P2_1/c", "property": "point defect", "of": {"defect": "Gd on Hf's site"}, "method": {"name": "HSE06 supercell at one k-point, with the atoms relaxed from where r²SCAN left them after a search in PBEsol, and corrected for its size, with r²SCAN's changes of energy in a larger supercell of 144 atoms, with the 4f electrons of Gd held in the core, as many as Gd³⁺ has", "program": "VASP 6.6.1, with our DFT code for the band gap and the permittivities, and pydefect 0.10.1 for the correction", "known_error": "This sort of defect wasn't checked systematically, but donors' levels deeper than 0.1 eV were 0.3 eV from measured ones on average, and anion vacancies' 0.5 eV; any level at which the 4f shell of Gd gains or loses an electron is missing, and so is any charge that needs one; it binds localised holes less deeply than our study in r²SCAN, by up to 2 eV in the widest gaps; those tests had no larger supercell and no relaxation in the hybrid. This method failed a later check on impurities of many sorts, though it would have passed without the cases in Ge. It missed 11 of 52 measured levels, and we allowed at most a fifth. With each missed one put at a band edge, it was off by 17% of the gap on average, and a guess of mid-gap by 24%. That leaves out 54 more, which it hadn't settled or hadn't been run for. Of the 33 in hosts other than Ge it missed 2, and was off by 9%, against that guess's 24%."}, "notes": ["Charges from +1 to −1 were calculated, in a supercell of 72 atoms whose images lie 9.5 Å apart. There, at one mean-value k-point, away from Γ, VASP relaxed 26 defect structures with PBEsol, and then, with r²SCAN, the best at each charge that the defect held. A relaxation stops, often at its first step in the second functional, once it is predicted to gain under 4 meV more in the first or 8 meV in the second, and that gain is counted. One that runs out of steps may have up to 50 meV left. The size correction (after Kumagai and Oba) uses a static permittivity of 15 to 20 by axis.", "The 4f electrons of Gd are held in the core, so any band edge, level or trapping that they would bring is left out.", "This Gd has no valence electron left to give once the defect's charge is −1, so at +1 the further holes are on the host's atoms, some of which may have formed a new bond. Only the nearest neighbours are listed, so longer bonds may be left out.", "The remaining notes are on the crystal's structure and ground state.", "The gap in r²SCAN is typically 20 to 30% too narrow, by our tests."], "caution": "Some of these results are doubtful; see the notes after them.", "structure": {"cell": {"a": 5.115, "b": 5.181, "c": 5.296, "beta": 99.48}, "sites": [["Hf", "4e", 0.2238, 0.0419, 0.2918], ["O", "4e", 0.0519, 0.7424, 0.5216], ["O", "4e", 0.4302, 0.1667, 0.6556]], "relaxed_in": "r²SCAN", "starting_structure": "a measured one from the Crystallography Open Database"}, "values": {"host_band_gap_eV": 5.72, "stable_charges": [1, -1], "transition_levels": [{"charges": "+1/-1", "above_valence_band_eV": 0.75, "below_conduction_band_eV": 4.97}]}, "ground_state": {"method": "r²SCAN", "program": "our DFT code", "energy_above_hull_meV_per_atom": 0, "magnetic_order": "none"}, "notes_on_the_results": {"notes": ["VASP then relaxed the perfect cell and three of the defect's structures in HSE06, on the same lattice. The perfect cell's atoms moved by up to 0.01 Å, which gained 0.02 eV, and the defect's structures were given the same moves beforehand. The valence-band top is the perfect cell's highest level, moved by r²SCAN's step from its k-point to the true top. The gap of 5.72 eV is HSE06's by our DFT code on r²SCAN's structure, plus the 0.03 eV by which relaxing widened it at the cell's k-point. These values leave out spin–orbit coupling, which hardly changes the ground state's gap.", "With r²SCAN, VASP also relaxed the states that are stable or nearly so in a larger supercell, of 144 atoms whose images lie 12.4 Å apart, and corrected them likewise. That changed their energies by +0.07 eV at +1, −0.02 eV at 0 and −0.03 eV at −1. HSE06 wasn't run in that cell, and its energies at those charges are given the same changes.", "As the Fermi level rises through the gap, the defect's charge goes from +1 to −1. (+1/−1) lies 0.75 eV above the valence-band top and 4.97 eV below the conduction-band bottom. It takes more than one electron at once (negative U), and there the charge 0 lies 0.31 eV higher.", "Counting from the valence-band top, the study from r²SCAN's energies, in HSE06's gap of 5.69 eV on r²SCAN's structure, has (+1/0) unsettled at 0.47 eV; (0/−1) at 0.73 eV. That study's energy at a charge of 0 isn't plain r²SCAN's, whose self-interaction tends to spread a carrier. The trapped hole's energy is taken from its orbital, as calculated in the same structure without that carrier.", "At a charge of −1, it has 7 O at 2.18 to 2.36 Å, where Hf had 7 O at 2.04 to 2.25 Å. At a charge of +1, it has 7 O at 2.18 to 2.33 Å, where Hf had 7 O at 2.04 to 2.25 Å, and one O atom has moved 1.2 Å off its site.", "The defect's own relaxation in HSE06 gained 0.04 eV at +1, 0.01 eV at 0 and 0.00 eV at −1. With self-interaction taken out, the study in r²SCAN traps a hole 0.73 eV from the valence-band top, at a charge of 0. Methods can differ by half an eV or more on such a carrier, even on one structure.", "The following capture's numbers are only for information, and aren't settled, since one of its two states isn't counted as stable. At a charge of 0 the defect can capture an electron from the conduction-band bottom, which frees 5.28 eV. The atoms then move, by 2.9 amu^½ Å in mass-weighted distance, and give 1.24 eV to phonons, so the emission peaks at 4.04 eV. Of that relaxation, 0.36 eV is the correction for the cell's size, mostly for the ions' polarisation beyond it. The motion and its forces are only those within the cell. By the forces that set off that motion, the phonons' mean energy is 50 meV, and so the Huang–Rhys factor is 25. That makes the band 0.58 eV wide at half its height in the cold, and 0.68 eV at 300 K. The two states' parabolas cross 3.3 eV up, which is the classical barrier to capture without light. Any error in HSE06's gap passes into these energies. This capture is at the level (0/−1), 0.43 eV above the valence-band top and 5.28 eV below the conduction-band bottom. That isn't among the levels above, since the state at a charge of 0 misses being stable by 0.31 eV where it comes nearest. In that state, with one unpaired electron and 66% of the atoms' spin on one O, it has 7 O at 2.17 to 2.35 Å, where Hf had 7 O at 2.04 to 2.25 Å.", "HSE06 often makes so wide a gap too narrow, by a few tenths of an eV or, in the widest, by over 2 eV, so levels may lie further from one edge or both than is given, and one just inside the true gap may be missed."]}, "run_times": {"this_property": ["Our DFT code, r²SCAN single point (12 atoms, 72 k-points): 15 s on 4 vCPUs (Intel Xeon).", "Our DFT code, HSE06 single point with band energies (12 atoms, 40 k-points, bands at 5 k-points): 63 s on 16 vCPUs (Intel Xeon).", "Our DFT code, r²SCAN single point with band energies (12 atoms, 126 k-points, bands at 4 k-points): 15 s on 4 vCPUs (Intel Xeon).", "Our DFT code, r²SCAN DFPT Γ-point phonons, permittivity and Born charges with their ground state (12 atoms, 72 k-points, further k-points of its own for the field's response): 29 s on 16 vCPUs (Intel Xeon).", "pydefect, finite-size charge corrections, 41 runs: 2 to 4 s each on 4 vCPUs, summing to 1.7 min.", "Its runs, timed or not, include those on the perfect crystal, and the semilocal search for the defect's structures."]}}